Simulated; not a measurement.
{"formula": "PdAlF6", "space_group": "P-1", "property": "band gap and magnetic moments under pressure", "method": {"name": "r²SCAN, from cells of slightly less and more volume with the shape and atoms relaxed, at 0 K", "program": "dft", "known_error": "In our tests of r²SCAN on nine mostly stiff crystals without moments, the gap's dE/d ln V was on average 1.0 eV from the measured one and its dE/dP 7 meV per GPa, though a soft crystal's error per GPa can be many times that, and those tests say nothing of a magnet's slopes."}, "notes": ["The remaining notes are on the crystal's structure and ground state.", "r²SCAN can choose the wrong magnetic order, or give one to a crystal that really has none."], "caution": "Some of these results are doubtful; see the notes after them.", "values": {"gap_slope_with_pressure_meV_per_GPa": -15.0, "gap_slope_with_log_volume_eV": 0.67, "least_direct_gap_slope_with_log_volume_eV": 0.72, "log_moment_slope_with_log_volume": -0.02, "hydrostatic_bulk_modulus_GPa": 44.7}, "structure": {"cell": {"a": 4.837, "b": 4.889, "c": 5.19, "alpha": 62.76, "beta": 89.71, "gamma": 61.13}, "sites": [["Pd", "1a", 0, 0, 0], ["Al", "1f", 0.5, 0, 0.5], ["F", "2i", 0.1251, 0.1398, 0.2571], ["F", "2i", 0.2571, 0.1453, 0.7368], ["F", "2i", 0.4195, 0.4438, 0.2759]], "relaxed_in": "r²SCAN", "starting_structure": "a calculated one from the Alexandria database"}, "ground_state": {"method": "r²SCAN", "program": "dft", "energy_above_hull_meV_per_atom": 74, "band_gap_eV": 1.13, "magnetic_order": "antiferromagnetic", "kind_of_order_is_decided_in_this_method": false}, "notes_on_the_results": {"notes": ["With 2% less and more volume (steps of 0.02 in ln V), and the shape and atoms relaxed, in the same magnetic order, the pressure changes by +0.95 and −0.84 GPa, which is a bulk modulus of 44.7 GPa. Each 1% of volume changes a by 0.45%, b by 0.52% and c by 0.17%, and the angles too.", "The r²SCAN gap changes by −14 meV when squeezed and by +13 meV when stretched, so dE/d ln V is 0.67 eV and dE/dP is −15.0 meV per GPa.", "The least direct gap changes by −15 meV when squeezed and by +14 meV when stretched, so its dE/d ln V is 0.72 eV and its dE/dP is −16.2 meV per GPa.", "The integral of the spin density's size, which is 0.13 μB per atom, changes by +0.02% when squeezed and by −0.04% when stretched, so d ln m/d ln V is −0.02.", "A slope of under 1 eV in the volume is within the method's error, so even its sign is unsure.", "The remaining notes are on the crystal's structure and ground state.", "The magnetic order is undecided, since the lowest states are too close to rank with confidence.", "The gap depends on the order: in r²SCAN and on the same k-points, another state, with a net moment of 1.0 μB per formula unit, has a gap that is 0.14 eV narrower.", "Without a U, the gap in r²SCAN of a compound with moments on an open d shell can be several times too narrow."]}, "run_times": {"this_property": ["r²SCAN relaxation in a fixed cell, 9 runs (16 atoms, 210 k-points, spin-polarised): from 19 s (2 steps) to 61 s (5 steps) on 16 vCPUs, summing to 6.2 min.", "r²SCAN single point with band energies, 3 runs (16 atoms, 210 k-points, spin-polarised): from 20 s to 24 s (both of those: bands at 75 k-points) on 16 vCPUs (Intel Xeon), summing to 65 s.", "Together these used 1.9 vCPU-hours."]}}